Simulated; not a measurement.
{"material": "amorphous SiO₂/largely crystalline HfO₂ with an oxide layer of 50% Gd and 50% Ta", "family": "dipole layers between amorphous silica and largely crystalline hafnia", "design": {"dopant": "Gd", "codopant": "Ta", "share": 50}, "added_cations_1e14_per_cm2": {"Gd": 3.63, "Ta": 3.63}, "method": "Learned potentials made this structure. NEP89 quenched the two films, and PET-MAD relaxed them, and then, with every mass set to 25 u, melted the middle of the stack at 5000 K, held it at 3200 K for 4.5 ps, cooled it to 1400 K in 9 ps and then to 100 K, and relaxed it. r²SCAN in VASP at 420 eV (PAW, Γ point, dipole correction) then relaxed it for up to 12 steps, towards 0.12 eV/Å. Atoms tagged 0 stayed where the potentials put them, and those tagged 2 moved as one body. A threshold shift is the vacuum step of a blank, which is the same stack with a layer of HfO₂, less this stack's. The learned potential is poor for open 4f shells, so it melted Y in place of Gd, and only the DFT relaxation tells the two apart. There Gd is trivalent, with its 4f electrons held in the core, so their levels are left out of the gap. Our DFT code has no PAW file of Eu, Gd or Yb with 4f in the core, so VASP calculated these cells. The undoped ones are our DFT code's.", "check_against_measurements": "This method missed its check: for six elements, differences between mean shifts were 0.32 V off, where 0.25 was allowed and predicting no change gives 0.44. That supports a large change's direction, and not its size. The other quantities are unchecked. Measured with Gd alone, in other stacks: about −0.35 V from a cap of unknown dose, though +0.11 V without the gate's silicon overlayer (Caraveo-Frescas et al., Applied Physics Letters, 2012).", "limits": "There is no silicon channel, gate metal or fixed charge, and the layer was put at the interface by hand. The potentials have no explicit long-range electrostatics. PET-MAD's energies favour large dipoles more than r²SCAN's do, so it probably exaggerates differences between layers. The slab's free faces can set its gap. The melt's height is fixed by an assumed volume for each oxide, which the added thickness mostly repeats.", "note": "This is one small glass. Its step scatters from glass to glass by 0.6 to 1.2 V, depending on the layer, so only the mean of many is a prediction. A state's shares are of its weight inside VASP's PAW spheres, and another division would give other shares.", "zero_of_the_shifts": "The blank only adds HfO₂ to HfO₂, which should shift nothing, yet its vacuum step lies 0.26 ± 0.05 V from that of the stack with no layer, for an unknown cause. So the zero of these shifts is unsure by about that much, and those from the blank were mostly more negative than the measured ones. This layer's mean shift is negative from the blank and positive from the stack with no layer, so the calculation doesn't show which way it moves a threshold.", "threshold_shift_of_all_cells_V": {"mean": -0.164, "standard_error": 0.07, "cells": 128, "mean_from_the_stack_with_no_layer": 0.1}, "r2SCAN": {"vacuum_step_hafnia_less_silica_eV": -0.63, "slab_gap_eV": 3.744, "highest_filled_state_shares": {"Si": 0.0, "O": 0.92, "Hf": 0.08, "Ta": 0.0, "Gd": 0.0}, "lowest_empty_state_shares": {"Si": 0.0, "O": 0.16, "Hf": 0.84, "Ta": 0.0, "Gd": 0.0}, "threshold_shift_V": -0.53, "largest_force_left_eV_per_angstrom": 0.405, "dopants": {"Gd": {"effective_coordination_number": 5.23, "oxygen_bond_angstrom": 2.266, "share_of_its_oxygens_on_Si": 0.06, "share_of_its_oxygens_on_Hf": 0.5}, "Ta": {"effective_coordination_number": 4.56, "oxygen_bond_angstrom": 1.924, "share_of_its_oxygens_on_Si": 0.11, "share_of_its_oxygens_on_Hf": 0.47}}, "Si_O_Si_bridges": 46, "oxygens_on_one_Si": 4, "O_O_bonds": 0}, "structure_from_the_learned_potentials": {"cell_angstrom": [10.5, 10.5, 30.0], "elements": "Si Si O O Si O Si O Si Si O O O O O O Si O O Si O O Si O O O O O Si O O O O Si O O Si Si O O Si O Si Si O O Si Si O O O O O O Si O O O O O O O Si O O Si O Si Si O O Si O O O O O O Hf O Hf O O O Hf O O O O O O O Hf O O Hf O O O Hf O Hf Hf Hf Hf O Hf O Hf Hf O Hf O O O O O Hf O O Hf Hf O O Hf Hf O O O O O O O O O Hf Hf O O O Hf O Hf Hf O O O Ta Ta O O O Gd O O O Ta O Gd O O O O O Gd O Ta Gd", "tags": "010100001110000111011110010011111110011000011100010101100011100111101110222111122111211111221222111121221221211221212112212121111211122211211112111111111111111111111111", "positions_angstrom": [[4.026, 0.804, 6.224], [8.132, 3.541, 12.119], [7.85, 9.579, 5.378], [5.472, 7.706, 9.5], [6.425, 9.243, 6.135], [7.815, 1.216, 8.591], [9.622, 6.257, 6.053], [5.628, 2.714, 8.871], [4.898, 7.796, 11.035], [2.787, 2.489, 10.601], [1.308, 5.459, 11.738], [0.784, 2.546, 5.533], [5.471, 4.987, 5.584], [0.204, 5.222, 5.352], [9.85, 6.064, 7.671], [7.771, 6.449, 10.018], [6.82, 1.938, 9.658], [1.801, 10.056, 9.748], [6.724, 6.075, 7.645], [6.409, 6.416, 9.159], [10.444, 4.346, 9.806], [3.628, 3.822, 10.307], [0.501, 4.109, 11.322], [9.876, 7.841, 5.706], [8.093, 5.905, 5.543], [4.649, 9.34, 11.469], [2.8, 4.302, 5.472], [1.184, 4.244, 7.545], [7.574, 6.566, 11.634], [6.137, 0.682, 10.395], [1.556, 6.29, 9.259], [2.148, 2.065, 9.195], [9.205, 3.309, 16.858], [4.73, 4.028, 9.146], [5.626, 5.164, 9.793], [3.598, 0.368, 7.757], [8.024, 10.09, 8.501], [1.952, 6.643, 10.812], [7.689, 5.097, 12.32], [4.524, 2.376, 6.068], [1.084, 0.961, 5.836], [5.212, 10.276, 5.751], [9.383, 9.387, 5.947], [8.68, 9.258, 11.493], [7.725, 2.47, 13.31], [3.695, 1.288, 11.106], [1.238, 4.073, 5.933], [2.177, 0.593, 8.546], [4.113, 4.438, 7.724], [5.476, 1.073, 12.873], [6.049, 7.687, 5.737], [3.53, 6.913, 11.079], [2.629, 0.649, 5.355], [8.229, 9.4, 9.945], [6.232, 2.039, 13.912], [6.734, 9.429, 7.737], [9.28, 9.691, 7.552], [1.032, 0.646, 7.424], [7.566, 2.932, 10.711], [1.593, 2.904, 11.62], [1.218, 7.997, 11.238], [10.432, 10.447, 5.254], [4.257, 4.004, 6.167], [7.934, 10.076, 12.621], [8.709, 7.678, 11.983], [1.26, 9.595, 11.222], [10.197, 9.968, 11.568], [0.467, 5.274, 8.565], [5.001, 0.42, 11.497], [6.077, 7.15, 11.966], [2.057, 10.231, 12.472], [6.55, 6.152, 6.05], [5.443, 9.823, 23.934], [7.909, 8.404, 22.591], [2.894, 9.947, 24.047], [9.009, 6.132, 16.372], [3.642, 2.941, 20.368], [0.743, 6.52, 20.442], [2.22, 3.049, 18.65], [10.416, 9.975, 24.09], [9.745, 1.4, 23.737], [3.472, 8.469, 14.255], [0.155, 8.363, 22.065], [8.715, 6.635, 20.856], [9.512, 4.738, 23.604], [0.872, 8.31, 18.643], [3.874, 9.894, 19.823], [8.99, 10.046, 20.282], [6.427, 10.353, 20.367], [0.205, 4.67, 22.028], [3.005, 6.604, 23.975], [7.933, 4.552, 22.42], [4.883, 1.332, 19.902], [0.508, 3.063, 23.884], [8.378, 6.43, 24.065], [6.665, 10.008, 22.364], [3.336, 1.351, 18.361], [4.011, 3.011, 16.426], [5.369, 5.051, 21.952], [1.93, 6.472, 18.791], [5.473, 1.348, 22.128], [4.792, 8.025, 19.682], [4.148, 8.287, 23.485], [1.838, 3.059, 22.358], [4.469, 1.064, 16.504], [2.661, 8.314, 22.071], [1.55, 10.01, 22.441], [0.441, 4.632, 14.796], [4.2, 1.1, 23.738], [9.862, 8.205, 20.037], [3.442, 6.542, 20.301], [9.57, 8.079, 23.642], [0.318, 6.49, 23.946], [5.43, 8.186, 21.745], [2.738, 4.852, 22.13], [8.556, 8.271, 18.494], [5.726, 1.791, 24.746], [4.611, 4.767, 20.075], [1.484, 6.304, 16.753], [8.596, 3.01, 24.446], [6.874, 6.379, 22.547], [10.162, 1.219, 19.972], [7.984, 0.92, 23.016], [3.222, 4.777, 18.492], [4.268, 4.988, 23.639], [7.615, 3.111, 18.445], [5.466, 6.286, 16.129], [0.697, 0.887, 18.118], [5.826, 6.218, 19.365], [3.424, 3.064, 23.808], [0.109, 1.231, 22.048], [8.989, 2.947, 20.17], [1.286, 3.102, 16.843], [5.496, 6.816, 23.922], [2.678, 1.196, 22.216], [1.631, 6.514, 22.377], [7.483, 10.012, 18.685], [6.056, 8.619, 18.192], [5.956, 4.343, 24.426], [6.028, 3.137, 19.704], [2.276, 9.836, 18.539], [8.202, 4.974, 18.81], [9.658, 4.904, 20.206], [6.785, 2.857, 23.506], [0.723, 9.482, 14.747], [5.916, 0.975, 18.076], [0.459, 4.858, 18.592], [10.102, 1.646, 16.641], [5.141, 4.424, 15.702], [3.051, 9.992, 16.508], [8.943, 0.357, 15.971], [0.338, 1.737, 14.875], [9.561, 0.195, 13.934], [3.43, 5.088, 15.055], [3.249, 1.224, 14.666], [1.222, 10.223, 20.358], [2.443, 9.981, 14.375], [6.472, 4.011, 16.991], [7.214, 6.601, 17.634], [3.335, 7.905, 18.132], [9.747, 3.569, 12.167], [6.119, 1.301, 15.328], [1.103, 2.772, 20.264], [5.584, 3.551, 14.066], [3.408, 7.138, 15.924], [8.653, 1.251, 18.356], [10.46, 5.052, 16.504], [2.134, 3.237, 14.837]]}, "structure_after_r2SCAN": {"cell_angstrom": [10.5, 10.5, 30.0], "elements": "Si Si O O Si O Si O Si Si O O O O O O Si O O Si O O Si O O O O O Si O O O O Si O O Si Si O O Si O Si Si O O Si Si O O O O O O Si O O O O O O O Si O O Si O Si Si O O Si O O O O O O Hf O Hf O O O Hf O O O O O O O Hf O O Hf O O O Hf O Hf Hf Hf Hf O Hf O Hf Hf O Hf O O O O O Hf O O Hf Hf O O Hf Hf O O O O O O O O O Hf Hf O O O Hf O Hf Hf O O O Ta Ta O O O Gd O O O Ta O Gd O O O O O Gd O Ta Gd", "tags": "010100001110000111011110010011111110011000011100010101100011100111101110222111122111211111221222111121221221211221212112212121111211122211211112111111111111111111111111", "positions_angstrom": [[4.026, 0.804, 6.224], [8.089, 3.581, 12.122], [7.85, 9.579, 5.378], [5.445, 7.706, 9.503], [6.425, 9.243, 6.135], [7.815, 1.216, 8.591], [9.622, 6.257, 6.053], [5.628, 2.714, 8.871], [4.871, 7.819, 11.04], [2.762, 2.499, 10.605], [1.282, 5.47, 11.749], [0.784, 2.546, 5.533], [5.471, 4.987, 5.584], [0.204, 5.222, 5.352], [9.85, 6.064, 7.671], [7.752, 6.468, 10.028], [6.818, 1.941, 9.662], [1.787, 10.034, 9.717], [6.724, 6.075, 7.645], [6.397, 6.426, 9.16], [10.418, 4.356, 9.804], [3.606, 3.83, 10.298], [0.458, 4.128, 11.321], [9.876, 7.841, 5.706], [8.093, 5.905, 5.543], [4.622, 9.366, 11.47], [2.8, 4.302, 5.472], [1.184, 4.244, 7.545], [7.554, 6.609, 11.645], [6.142, 0.697, 10.418], [1.527, 6.306, 9.283], [2.119, 2.062, 9.203], [8.912, 3.791, 16.754], [4.725, 4.025, 9.15], [5.619, 5.167, 9.787], [3.598, 0.368, 7.757], [8.024, 10.09, 8.501], [1.925, 6.678, 10.837], [7.677, 5.137, 12.32], [4.524, 2.376, 6.068], [1.084, 0.961, 5.836], [5.212, 10.276, 5.751], [9.383, 9.387, 5.947], [8.636, 9.271, 11.463], [7.61, 2.563, 13.338], [3.698, 1.308, 11.068], [1.238, 4.073, 5.933], [2.177, 0.593, 8.546], [4.113, 4.438, 7.724], [5.411, 1.161, 12.879], [6.049, 7.687, 5.737], [3.508, 6.927, 11.098], [2.629, 0.649, 5.355], [8.173, 9.357, 9.917], [6.042, 2.254, 13.884], [6.734, 9.429, 7.737], [9.28, 9.691, 7.552], [1.032, 0.646, 7.424], [7.56, 2.944, 10.713], [1.562, 2.935, 11.613], [1.228, 8.046, 11.296], [10.432, 10.447, 5.254], [4.257, 4.004, 6.167], [7.816, 10.119, 12.518], [8.686, 7.712, 12.0], [1.195, 9.649, 11.196], [10.122, 10.01, 11.462], [0.467, 5.274, 8.565], [4.992, 0.444, 11.509], [6.051, 7.177, 11.975], [1.921, 10.449, 12.394], [6.55, 6.152, 6.05], [4.955, 10.33, 23.804], [7.421, 8.911, 22.461], [2.406, 10.454, 23.917], [8.738, 6.633, 16.25], [3.246, 3.468, 20.253], [0.351, 7.037, 20.29], [1.827, 3.572, 18.576], [9.928, 10.481, 23.96], [9.257, 1.907, 23.607], [3.307, 8.937, 14.25], [-0.312, 8.848, 21.954], [8.346, 7.182, 20.655], [9.024, 5.244, 23.474], [0.53, 8.793, 18.478], [3.453, 10.4, 19.705], [8.561, 10.562, 20.176], [5.992, 10.867, 20.257], [-0.278, 5.195, 21.902], [2.517, 7.111, 23.844], [7.445, 5.059, 22.29], [4.473, 1.849, 19.79], [0.02, 3.57, 23.753], [7.89, 6.936, 23.935], [6.177, 10.515, 22.234], [2.973, 1.902, 18.25], [3.734, 3.502, 16.241], [4.896, 5.545, 21.829], [1.582, 6.968, 18.673], [4.985, 1.855, 21.998], [4.404, 8.522, 19.567], [3.66, 8.793, 23.355], [1.35, 3.566, 22.228], [4.13, 1.551, 16.453], [2.173, 8.82, 21.941], [1.062, 10.517, 22.31], [0.115, 5.07, 14.653], [3.712, 1.607, 23.608], [9.525, 8.768, 19.889], [3.057, 7.033, 20.168], [9.082, 8.586, 23.512], [-0.17, 6.996, 23.816], [4.953, 8.706, 21.628], [2.25, 5.358, 22.0], [8.249, 8.852, 18.342], [5.238, 2.297, 24.615], [4.24, 5.274, 19.92], [1.208, 6.719, 16.624], [8.108, 3.516, 24.316], [6.386, 6.885, 22.417], [9.735, 1.73, 19.868], [7.496, 1.426, 22.886], [2.87, 5.268, 18.359], [3.78, 5.494, 23.509], [7.265, 3.597, 18.331], [5.217, 6.644, 16.026], [0.342, 1.407, 18.044], [5.462, 6.728, 19.283], [2.936, 3.571, 23.678], [-0.37, 1.726, 21.923], [8.603, 3.472, 20.037], [0.996, 3.588, 16.715], [5.008, 7.323, 23.791], [2.19, 1.702, 22.086], [1.143, 7.021, 22.246], [7.098, 10.529, 18.605], [5.702, 9.118, 18.126], [5.468, 4.85, 24.295], [5.621, 3.643, 19.51], [1.892, 10.336, 18.427], [7.838, 5.458, 18.65], [9.271, 5.45, 20.06], [6.297, 3.364, 23.376], [0.502, 9.833, 14.688], [5.526, 1.444, 17.998], [0.131, 5.324, 18.486], [9.804, 2.132, 16.523], [4.936, 4.795, 15.465], [2.696, 10.525, 16.462], [8.651, 0.804, 15.886], [0.098, 2.126, 14.781], [9.31, 0.494, 13.878], [3.256, 5.525, 14.747], [3.016, 1.658, 14.546], [0.726, 10.646, 20.234], [2.218, 10.402, 14.339], [6.228, 4.35, 16.763], [6.917, 7.149, 17.522], [2.988, 8.395, 18.021], [9.711, 3.563, 12.174], [5.832, 1.632, 15.34], [0.7, 3.246, 20.172], [5.439, 3.797, 13.873], [3.185, 7.517, 15.835], [8.272, 1.75, 18.249], [10.16, 5.508, 16.369], [1.865, 3.689, 14.661]]}, "run_times": ["melt and quench of 2 cells with the learned potential PET-MAD, 64 runs (168 atoms): 2,312 to 5,656 s each on 4 vCPUs (AMD EPYC, Intel Xeon).", "r²SCAN relaxation in VASP, 128 runs (168 atoms): 1,260 to 5,704 s each on 16 vCPUs (AMD EPYC, Intel Xeon).", "HSE06 single point in VASP, 4 runs (168 atoms): 2,047 to 4,325 s each on 16 vCPUs (AMD EPYC)."]}